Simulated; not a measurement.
{"formula": "Ti3PdO", "space_group": "Cmcm", "property": "optical response and colour of a metal", "method": {"name": "r²SCAN", "program": "dft", "known_error": "In our tests on 21 metals, its reflectance near 633 nm missed the measured one by 4 percentage points in the median, but by 19 to 28 in copper, TiN and AuAl₂, and in an earlier test by 38 in VN."}, "notes": ["The spectrum is that of independent particles, without local fields or spin–orbit coupling. The free electrons' damping isn't calculated, but taken as 0.1 eV. The transitions between bands are smeared by 0.1 eV, and their lifetimes, which would smooth peaks and dips, are left out.", "A reflectance is a flat surface's at normal incidence, and the colour is that of its mirror reflection in daylight. They and ε are means over polarisations. The film is free-standing and has that mean ε, and the sunlight is AM1.5G. The sphere is far smaller than the wavelength, and a value for a range is a mean over photon energy.", "The lowest plasmon is taken as the first energy at which ε₁ rises through zero with an ε₂ under 2, or under 5 if that zero is sharp. The strongest peak of energy loss can lie far higher. Over 8 eV ε₁ often grazes zero, so the plasmon can be many eV wide, and another zero could have counted. Its energy hasn't been tested against measurement."], "caution": "The crystal's structure or ground state is in some doubt; see the notes after the results.", "values": {"unscreened_plasma_energy_of_free_electrons_eV": 2.89, "least_unscreened_plasma_energy_over_polarisations_eV": 2.18, "polarisation_of_plasmon_and_onset": "along a", "lowest_plasmon_eV": 9.47, "interband_onset_eV": null, "reflectance_percent": {"450 nm": 52, "550 nm": 57, "633 nm": 61, "650 nm": 61}, "permittivity_at_633_nm": {"ε1": -5.0, "ε2": 25}, "interband_ε2": {"0.5 eV": 77, "0.75 eV": 50, "1 eV": 42, "1.25 eV": 35, "1.5 eV": 31, "2 eV": 24, "3 eV": 13, "5 eV": 7.9}, "plasmonic_quality_−ε1/ε2_at_633_nm": 0.2, "colour_CIELAB": {"L*": 81, "a*": 1, "b*": 6, "C*": 6}, "sunlight_absorbed_by_an_opaque_piece_percent": 40, "daylight_through_a_10_nm_film_percent": 22, "width_of_hyperbolic_range_eV": 0.0, "absorption_of_a_small_sphere_in_water_um2_per_um3": {"400 to 700 nm": 16, "700 to 1350 nm": 4.0}, "mean_interband_ε2_from_800_to_2500_nm": 45}, "structure": {"cell": {"a": 3.078, "b": 10.642, "c": 8.323}, "sites": [["Ti", "4c", 0, 0.0445, 0.25], ["Ti", "8f", 0, 0.3739, 0.0492], ["Pd", "4c", 0, 0.7506, 0.25], ["O", "4a", 0, 0, 0]], "relaxed_in": "r²SCAN", "starting_structure": "a calculated one from the Open Quantum Materials Database"}, "ground_state": {"method": "r²SCAN", "program": "dft", "energy_above_hull_meV_per_atom": 27, "magnetic_order": "none"}, "notes_on_the_results": {"notes": ["The free electrons' plasma energy is 2.89 eV (3.5 along a, 2.2 along b and 2.9 along c). The plasmon is given for light polarised along a, where the crystal conducts best. With the transitions between bands, the lowest plasmon lies at 9.47 eV, where that polarisation's ε₁ rises through zero and ε₂, with the free electrons' part, is 2.2. With such a loss a zero counts only if its width is under a fifth of its energy, and this one's width is 1.43 eV.", "For light polarised along a, the ε₂ of the transitions between bands is already over 1 at 0.3 eV, the lowest energy that is looked at, so no onset is given. A clear window, in which it stays under 1 just above the plasmon, is looked for only where the plasmon lies under 5 eV.", "At 633 nm, depending on the polarisation, it reflects 60% along a, 63% along b and 60% along c, a contrast of 3 points.", "The absorption of a small sphere of it in water has no strong, clear peak between 0.5 and 5 eV, but rises to 64 μm² per μm³ by 5 eV. The sphere's plasmon needs ε₁ near −3.5 and a small ε₂.", "From 0.3 eV, the lowest energy that is looked at, to 1.81 eV, ε₁ is negative for one polarisation and positive for another, and that is the widest of several such stretches. But to count as hyperbolic it has to be larger in size than ε₂ in both, and no such range is 0.05 eV wide. Within that stretch it comes nearest at 0.30 eV, where ε is −33 + 122i along a, 46 + 88i along b and −24 + 85i along c.", "The remaining notes are on the crystal's structure and ground state.", "Another structure of this formula, one from the Materials Project in space group I4/mcm, lies 7 meV per atom below the crystal."]}, "run_times": {"this_property": ["r²SCAN single point with independent-particle optics (10 atoms, 432 k-points, 216-point k-mesh for the optics, 145 bands, k·p interpolation between the k-points): 2.2 min on 4 vCPUs (Intel Xeon)."]}}